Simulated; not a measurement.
{"formula": "Tl2Cu2SnS4", "space_group": "Ibam", "property": "the gap and the moments in HISS, a hybrid with two range separations", "method": {"name": "a middle-range hybrid, starting from the crystal as relaxed in r²SCAN", "program": "dft", "run_in": "HISS", "in_general": "HISS has exact exchange only at middle range (Lucero et al., 2012). Spin–orbit coupling and zero-point motion are left out. Allowing for those, in our tests it usually beat HSE06 in main-group semiconductors above 1.5 eV (tetrahedral ones mostly within 0.3), copper and silver halides, and wide-gap ionic crystals, though there it stays too narrow. Narrower gaps were too wide, and transition-metal oxides' by up to 3 eV. The DFT code gives the levels and the moments, and our own scripts find the band edges among them.", "caveats": ["Spin–orbit coupling, which is left out, may narrow this gap. In our tests on 202 insulators with thallium, pooled over methods from PBE and r²SCAN to hybrids and G₀W₀, it took 0.15 eV off the gap in the median, and up to 1.0.", "The authors of HISS fitted its three parameters partly to the band gaps of a small set of solids, and this crystal may have been among them."]}, "notes": ["The DFT code calculated the crystal as relaxed in r²SCAN, with no atom moved, in HISS, which has exact exchange only at middle range, on PBE: at most 36%, where two electrons are 0.8 Å apart, and none where they meet or are far apart."], "values": {"band_gap_by_HISS_in_eV": 1.29, "excess_of_the_least_direct_gap_over_the_band_gap_by_HISS_in_eV": 0.54}, "structure": {"cell": {"a": 5.29, "b": 11.503, "c": 13.614}, "sites": [["Tl", "8j", 0.2364, 0.3789, 0], ["Cu", "8g", 0, 0.2748, 0.25], ["Sn", "4a", 0, 0, 0.25], ["S", "16k", 0.2328, 0.1308, 0.1448]], "relaxed_in": "r²SCAN", "starting_structure": "a measured one from the Crystallography Open Database"}, "notes_on_the_results": {"notes": ["Band gap (HISS): 1.29 eV, indirect, from a point near k = (0.35, 0, 0) to Γ. The least direct gap is 1.83 eV, at a point near k = (0.28, 0, 0). Spin–orbit coupling, which is left out, may narrow this gap. In our tests on 202 insulators with thallium, pooled over methods from PBE and r²SCAN to hybrids and G₀W₀, it took 0.15 eV off the gap in the median, and up to 1.0. r²SCAN's own gap is 0.43 eV, and its least direct gap is 0.82 eV. Here k is in the reciprocal axes of the conventional cell."]}, "run_times": {"this_calculation": ["HISS single point with band energies (18 atoms, 45 k-points, bands at 10 k-points): 11 min on 16 vCPUs (Intel Xeon)."]}}